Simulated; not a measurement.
{"formula": "Cu3AgZn4", "space_group": "P4/mmm", "property": "relaxed structure and formation energy", "method": {"name": "r²SCAN", "program": "dft", "known_error": "On alloys and other crystals with few anions or none in our tests, it missed measured formation enthalpies by 0.05 eV per atom and volumes by 1.5% on average. Its competing phases and elements may have used any of our builds. Put on one zero, their energies agreed within 0.13 meV per atom in nine of ten, but about one magnetic run in fifty ended in another state."}, "notes": ["A learned potential took the relaxation's first steps, and DFT finished it. No distortion of lower symmetry was looked for, except any that an order of spins or orbitals brings, so the crystal may be unstable against one.", "The hull is built from a list of measured and predicted phases of these elements, in the same method. Most of those were relaxed by a learned potential and then loosely by DFT, which in a few left the potential's cell as it was.", "In our tests the cohesive energies of 22 transition metals missed by 0.4 eV per atom on average, and a compound carries its elements' errors in proportion.", "The states at the Fermi level are averaged over about 0.1 eV.", "A label such as Cu1 counts that element's sites, in the structure's order.", "The formation energy is relative to fcc Cu, fcc Ag and hcp Zn.", "Our list of phases has no other structure of this formula, so none was compared."], "structure": {"cell": {"a": 4.106, "c": 6.282}, "sites": [["Cu", "1a", 0, 0, 0], ["Cu", "1b", 0, 0, 0.5], ["Cu", "1c", 0.5, 0.5, 0], ["Ag", "1d", 0.5, 0.5, 0.5], ["Zn", "4i", 0, 0.5, 0.2343]], "relaxed_in": "r²SCAN", "before_relaxation": {"source": "a calculated one from the Alexandria database", "space_group": "P4/mmm", "cell": {"a": 4.26, "c": 6.115}, "sites": [["Cu", "1a", 0, 0, 0], ["Cu", "1b", 0, 0, 0.5], ["Cu", "1c", 0.5, 0.5, 0], ["Ag", "1d", 0.5, 0.5, 0.5], ["Zn", "4i", 0, 0.5, 0.2344]]}}, "values": {"formation_energy_eV_per_atom": -0.064, "energy_above_hull_meV_per_atom": 41, "cohesive_energy_eV_per_atom": 2.62, "band_gap_eV": 0.0, "states_at_fermi_level_per_eV_per_atom": 0.24, "unenhanced_sommerfeld_coefficient_mJ_per_K2_per_mol_of_atoms": 0.56, "density_g_per_cm3": 8.78, "volume_Å3_per_atom": 13.24, "magnetic_order": "none", "dimensions_of_bonding": 3, "is_polar": false, "nearest_neighbours_Å": {"Cu–Zn": 2.53, "Ag–Zn": 2.65}, "neighbours": {"Cu1": "8 Zn at 2.53 Å and 4 Cu at 2.90 Å", "Cu2": "8 Zn at 2.65 Å and 4 Ag at 2.90 Å", "Cu3": "8 Zn at 2.53 Å and 4 Cu at 2.90 Å", "Ag": "8 Zn at 2.65 Å and 4 Cu at 2.90 Å", "Zn": "6 Cu (4 at 2.53 and 2 at 2.65 Å), 2 Ag at 2.65 Å and 5 Zn (4 at 2.90 and 1 at 2.94 Å)"}, "lowest_mixture_of_other_formulas": [{"formula": "Cu5Zn8", "space_group": "I-43m", "share_of_atoms": 0.77, "formation_energy_eV_per_atom": -0.126, "structure_is_from": "the Materials Project"}, {"formula": "Ag", "share_of_atoms": 0.125}, {"formula": "Cu3Zn", "space_group": "Pm-3m", "share_of_atoms": 0.105, "formation_energy_eV_per_atom": -0.076, "structure_is_by_analogy": true}], "energy_above_that_mixture_meV_per_atom": 41}, "notes_on_the_results": {"notes": ["No lower state came from starting with parallel spins."]}, "run_times": {"relaxation_and_ground_state": ["The learned potential PET-MAD, first guess at the structure, which DFT may not use (8 atoms): 14 s on 4 vCPUs (AMD EPYC).", "r²SCAN single point, 5 runs (8 atoms): from 6 s (96 k-points, spin-polarised) to 16 s (810 k-points) on 4 vCPUs (Intel Xeon), summing to 56 s.", "r²SCAN relaxation (8 atoms, 384 k-points, 4 steps): 25 s on 4 vCPUs (Intel Xeon).", "r²SCAN relaxation (8 atoms, 810 k-points, 8 steps): 17 s on 16 vCPUs (Intel Xeon).", "r²SCAN single point with band energies (8 atoms, 392 k-points, bands at 205 k-points): 17 s on 4 vCPUs (Intel Xeon).", "Together these used 12 vCPU-minutes."]}}